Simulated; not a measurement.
{"formula": "VCrNiIr", "space_group": "Pmmm", "property": "magnetocrystalline anisotropy and orbital moments", "method": {"name": "r²SCAN with spin–orbit coupling, in the projected form, by second variation, summed by tetrahedra", "program": "dft", "known_error": "On 20 ferromagnetic metals in our tests, given their measured structures and orders, it had the measured easy direction for 16 and the anisotropy constant within a factor of two for 10, but another order can reverse its sign. r²SCAN has no unique form for spins that can tilt. On 60 random magnets with small cells, in the DFT code but with smearing, older PAW data and coarser k-meshes, the spin–orbit part in its multicollinear form, which we trust less, differed from the projected form's by a median of 21%, and had the other sign for 6. In the projected form, second variation came within 10% of self-consistent runs for 56 of the 58 of those that had both."}, "notes": ["In the calculated order, spins are opposed in all of the Cr–V pairs at 2.61 Å and in none of the Cr–Cr pairs at 3.64 Å. The real crystal's pattern can be another.", "The anisotropy field is 2K/M, the magnetic hardness is √(K/μ₀M²), and the bound on the energy product is for a coercivity as large as that field.", "With so heavy an element, second variation can be a third off a self-consistent result.", "The anisotropy is for 0 K, and includes the dipolar energy. We haven't tested the orbital moments against measurements.", "The remaining notes are on the crystal's structure and ground state.", "r²SCAN puts the magnetic metals Cr, Fe and Co too low in energy beside many of their compounds, so one that has been made can seem unstable, most of all where that element is among its competing phases.", "r²SCAN can give a metal moments that are too large, or that the real one lacks, and can choose the wrong order."], "values": {"anisotropy_constant_MJ_per_m3": 1.99, "anisotropy_energy_meV_per_magnetic_atom": 0.31, "easy_axis": "a", "hard_axis": "c", "direction_is_clear_of_the_k_point_error": true, "anisotropy_field_T": 15, "magnetic_hardness_parameter": 4.83, "bound_on_the_energy_product_kJ_per_m3": 21, "spin_magnetisation_T": 0.33, "orbital_moments_μB": {"spins along a": {"V": 0.002, "Cr": 0.02, "Ni": 0.0, "Ir": -0.012}, "spins along b": {"V": -0.017, "Cr": -0.008, "Ni": 0.01, "Ir": 0.012}}}, "structure": {"cell": {"a": 3.636, "b": 3.749, "c": 3.699}, "sites": [["V", "1a", 0, 0, 0], ["Cr", "1f", 0.5, 0.5, 0], ["Ni", "1g", 0, 0.5, 0.5], ["Ir", "1d", 0.5, 0, 0.5]], "relaxed_in": "r²SCAN", "starting_structure": "a calculated one from the Alexandria database"}, "ground_state": {"method": "r²SCAN", "program": "dft", "energy_above_hull_meV_per_atom": 57, "magnetic_order": "ferrimagnetic"}, "notes_on_the_results": {"notes": ["Spin–orbit coupling is added to the collinear state by second variation. In r²SCAN the spin moments within atomic spheres are V −0.90, Cr 2.29, Ni −0.08 μB. The magnetic atoms are taken to be those of V and Cr.", "The easiest direction is a. Spins along b cost 0.312 meV per magnetic atom more, and along c, the hardest, 0.397. The barrier between the first two is K = 1.99 MJ/m³, to within about 0.17 from the k-points and how they are summed.", "In meV per magnetic atom, the energy along b less that along a is made of +0.297 from spin–orbit coupling in second variation with smearing, +0.017 from removing the smearing and −0.001 from the dipolar fields between the atoms (without a sample's shape). Half the change in each element's spin–orbit energy is V −0.017, Cr −0.130, Ni +0.046, Ir +0.461. That splits what two elements cause together equally between them, and would add up to the first part if second order were exact.", "Orbital moments are means over a site's atoms, projected on orthogonalised (Löwdin) atomic orbitals, in second variation, and positive where parallel to the atom's spin.", "The dipolar part is summed over the spin density of the run without spin–orbit coupling. It leaves out each atom's field on itself, taking an atom to be all the points that lie nearest to it.", "In its projected form, r²SCAN sees the spin density only along the direction that is being tested, so a tilt of the spins away from that direction has no exchange field.", "The finest k-mesh has 18,522 points. The directions' energies are summed on it by tetrahedra, which have no smearing but converge more slowly with the k-mesh. The density, the spin and orbital moments and the elements' shares have a Gaussian smearing of 0.1 eV. The PAW data and the cutoff, of 627 eV, are the defaults of the DFT code."]}, "run_times": {"this_property": ["r²SCAN single point (4 atoms, 686 k-points, spin-polarised): 46 s on 4 vCPUs (Intel Xeon).", "NumPy and SciPy, dipolar sum over the spin density: 3 s on 4 vCPUs (Intel Xeon).", "r²SCAN single point with force-theorem magnetic anisotropy, continued from the converged state, 2 runs (4 atoms, 686 k-points, spin-polarised): 4.3 min (5,488-point k-mesh for the non-self-consistent bands) and 8.4 min (18,522-point k-mesh for the non-self-consistent bands) on 4 vCPUs (Intel Xeon).", "Together these used 54 vCPU-minutes."]}}